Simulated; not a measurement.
{"formula": "Ba2MnIrO6", "space_group": "Fm-3m", "property": "electric field gradients and quadrupole couplings", "method": {"name": "r²SCAN+U (U = 1.7 eV on Mn)", "program": "dft", "known_error": "In our tests on 74 crystals, none a known magnet or with a U, 83 quadrupole couplings lay typically 10% from the measured ones, but small ones can be far off, and in four salts with nearly degenerate d orbitals Fe's Mössbauer splittings were mostly 1.6 to 3 times too large."}, "notes": ["The gradients are for atoms at rest. Vzz is the tensor's principal value of largest size. A coupling is the size of eQVzz/h, for the isotope's tabulated quadrupole moment Q (Stone, IAEA, INDC(NDS)-0833, 2021).", "Spin–orbit coupling is left out, which can move the gradients at and beside Ir. In our tests it moved some heavy elements' by next to nothing, and Bi's in Bi₂Se₃ by over half.", "The gradients are those of the magnetic state, whose order, uneven filling of the orbitals or slight distortion can give a site a gradient or an asymmetry that the structure's symmetry forbids. Where it makes a site's atoms differ, the largest is given. An NQR line leaves out the hyperfine field of that order, which would split it.", "The remaining notes are on the crystal's structure and ground state.", "With spin–orbit coupling a gap in r²SCAN+U is usually too narrow, so it needn't be nearer the real one than the gap without.", "The magnetic orders were compared without spin–orbit coupling, which is strong on Ir, and can change which is lowest.", "r²SCAN+U can choose the wrong magnetic order, or give one to a crystal that really has none."], "caution": "The crystal's structure or ground state is in some doubt; see the notes after the results.", "values": {"sites": {"Ba": {"Vzz_1e21_V_per_m2": 0.0}, "Mn": {"Vzz_1e21_V_per_m2": 0.0}, "Ir": {"Vzz_1e21_V_per_m2": 0.0}, "O": {"Vzz_1e21_V_per_m2": 8.88, "asymmetry": 0.0, "Vzz_axis": "along ⟨100⟩ (along its bonds to Ir and Mn)", "isotope": "17O", "quadrupole_coupling_size_MHz": 5.5, "highest_NQR_line_MHz": 1.65}}}, "structure": {"cell": {"a": 8.161}, "sites": [["Ba", "8c", 0.25, 0.25, 0.25], ["Mn", "4a", 0, 0, 0], ["Ir", "4b", 0.5, 0.5, 0.5], ["O", "24e", 0.2622, 0, 0]], "relaxed_in": "r²SCAN+U (U = 1.7 eV on Mn)", "starting_structure": "a calculated one from the Alexandria database"}, "ground_state": {"method": "r²SCAN+U", "program": "dft", "energy_above_hull_meV_per_atom": 21, "magnetic_order": "ferrimagnetic"}, "notes_on_the_results": {"notes": ["Among the atoms of O, Vzz lies along 3 different directions.", "By Löwdin's projections, O's p orbital along the axis of Vzz holds 1.54 electrons, and the two across it 1.71 each on average. These counts move charge from anions to cations, so they compare only between sites with like neighbours, and to about 0.03 electron. In our tests an imbalance of under 0.2 electron followed the gradient poorly.", "The remaining notes are on the crystal's structure and ground state.", "The electrons with a U may settle in several states, and this is the lowest that a search found in this cell.", "The crystal has moments on Ir, which has no U, and in our tests on such compounds so narrow a gap in r²SCAN+U was typically a seventh of HSE06's."]}, "run_times": {"this_property": ["r²SCAN+U single point with electric field gradients (10 atoms, 8×8×8 k-mesh, spin-polarised): 22 s on 4 vCPUs (AMD EPYC).", "r²SCAN+U single point (10 atoms, 8×8×8 k-mesh, spin-polarised): 27 s on 4 vCPUs (AMD EPYC).", "Together these used 3.3 vCPU-minutes."]}}